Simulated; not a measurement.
{"formula": "In8Sn2Bi", "space_group": "C2/m", "property": "Mössbauer parameters", "of": {"nucleus": "119Sn"}, "method": {"name": "r²SCAN", "program": "dft", "known_error": "In our tests its isomer shifts missed 27 measured ones by 0.12 mm/s on average, and its splittings were typically a quarter off, and too large for tin(II)."}, "notes": ["The parameters are for atoms at rest. Velocities are for the γ ray of 23.87 keV. The splitting has the sign of eQVzz, for the excited level's tabulated quadrupole moment Q of −132 mb (Stone, IAEA, INDC(NDS)-0833, 2021).", "The isomer shift is against CaSnO₃ or SnO₂, from the density at the nucleus by a straight line that is fitted to the measured shifts of 27 sites. How well it ranks similar crystals hasn't been tested.", "Spin–orbit coupling is left out, which can move the gradients at and beside In, Sn and Bi. In our tests it moved some heavy elements' by next to nothing, and Bi's in Bi₂Se₃ by over half.", "The remaining notes are on the crystal's structure and ground state.", "r²SCAN puts grey tin, the reference for Sn, about 0.1 eV per atom too far below white tin, the metal (against the real difference in Mehl et al., arXiv:2010.07168). So a metal's formation energy can be about 0.1 eV too high for each Sn atom, as our fit to measured intermetallics also finds, with a wide scatter. That changes its energy above the hull only where elemental Sn is a competing phase."], "caution": "The crystal's structure or ground state is in some doubt; see the notes after the results.", "structure": {"cell": {"a": 17.433, "b": 6.166, "c": 6.499, "beta": 118.61}, "sites": [["In", "4i", 0.1951, 0, 0.0147], ["In", "4i", 0.4169, 0, 1.0497], ["In", "8j", 0.0921, 0.249, 0.5176], ["Sn", "4i", 0.2648, 0, 0.5542], ["Bi", "2a", 0, 0, 0]], "relaxed_in": "r²SCAN", "starting_structure": "a calculated one from the Alexandria database"}, "values": {"sites": {"Sn": {"isomer_shift_mm_per_s": 2.63, "quadrupole_splitting_mm_per_s": 0.5, "Vzz_1e21_V_per_m2": -6.06, "asymmetry": 0.13, "Vzz_axis": "towards a neighbouring In"}}}, "ground_state": {"method": "r²SCAN", "program": "dft", "energy_above_hull_meV_per_atom": 82, "magnetic_order": "none"}, "notes_on_the_results": {"notes": ["At Sn, a coarser mesh of k-points changes the quadrupole splitting by 0.05 mm/s.", "By Löwdin's projections, Sn's valence shell holds 1.51 s and 2.41 p electrons, of which the p orbital along the axis of Vzz holds 0.86 electrons, and the two across it 0.77 each on average. These counts move charge from anions to cations, so they compare only between sites with like neighbours, and to about 0.03 electron. In our tests an imbalance of under 0.2 electron followed the gradient poorly. In a few test crystals an s electron was worth about +3.6 mm/s of shift, and a p electron −0.4.", "The remaining notes are on the crystal's structure and ground state.", "The crystal's relaxation moved far from the starting structure."]}, "run_times": {"this_property": ["r²SCAN single point with electric field gradients, 2 runs (11 atoms): 12 s (320 k-points) and 31 s (750 k-points) on 16 vCPUs (AMD EPYC).", "r²SCAN single point (11 atoms, 336 k-points): 61 s on 16 vCPUs (AMD EPYC).", "Together these used 28 vCPU-minutes."]}}